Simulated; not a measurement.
{"formula": "AuCr4S8", "space_group": "F-43m", "property": "optical response and colour of a metal", "method": {"name": "r²SCAN", "program": "dft", "known_error": "In our tests on 21 metals, its reflectance near 633 nm missed the measured one by 4 percentage points in the median, but by 19 to 28 in copper, TiN and AuAl₂, and in an earlier test by 38 in VN."}, "notes": ["The spectrum is that of independent particles, without local fields or spin–orbit coupling. The free electrons' damping isn't calculated, but taken as 0.1 eV. The transitions between bands are smeared by 0.1 eV, and their lifetimes, which would smooth peaks and dips, are left out.", "A reflectance is a flat surface's at normal incidence, and the colour is that of its mirror reflection in daylight. They and ε are means over polarisations. The film is free-standing and has that mean ε, and the sunlight is AM1.5G. The sphere is far smaller than the wavelength, and a value for a range is a mean over photon energy. The dip is the lowest clear local minimum from 390 to 750 nm, and its place is only rough.", "These are the figures of the magnetic order that is given, and can change much with that order. The plasma energy and colour can be far off if the moments are false.", "The lowest plasmon is taken as the first energy at which ε₁ rises through zero with an ε₂ under 2, or under 5 if that zero is sharp. The strongest peak of energy loss can lie far higher. Over 8 eV ε₁ often grazes zero, so the plasmon can be many eV wide, and another zero could have counted. Its energy hasn't been tested against measurement.", "The remaining notes are on the crystal's structure and ground state.", "Without a U, r²SCAN can turn an insulating sulfide or selenide with moments into a metal, as r²SCAN did GaV₄S₈ in our tests, though most such metals had no gap in HSE06 either.", "r²SCAN can give a metal moments that are too large, or that the real one lacks, and can choose the wrong order."], "values": {"unscreened_plasma_energy_of_free_electrons_eV": 2.13, "lowest_plasmon_eV": 20.45, "interband_onset_eV": null, "reflectance_percent": {"450 nm": 35, "550 nm": 29, "633 nm": 24, "650 nm": 22}, "permittivity_at_633_nm": {"ε1": 7.0, "ε2": 3.6}, "dip_in_reflectance": {"wavelength_nm": 690, "reflectance_percent": 20}, "interband_ε2": {"0.5 eV": 34, "0.75 eV": 23, "1 eV": 11, "1.25 eV": 4.2, "1.5 eV": 5.2, "2 eV": 3.8, "3 eV": 9.3, "5 eV": 5.9}, "colour_CIELAB": {"L*": 60, "a*": -3, "b*": -9, "C*": 9}, "sunlight_absorbed_by_an_opaque_piece_percent": 65, "daylight_through_a_10_nm_film_percent": 55, "absorption_of_a_small_sphere_in_water_um2_per_um3": {"400 to 700 nm": 10, "700 to 1350 nm": 13}, "mean_interband_ε2_from_800_to_2500_nm": 15}, "structure": {"cell": {"a": 9.9}, "sites": [["Au", "4a", 0, 0, 0], ["Cr", "16e", 0.3817, 0.3817, 0.3817], ["S", "16e", 0.1388, 0.1388, 0.1388], ["S", "16e", 0.6188, 0.6188, 0.6188]], "relaxed_in": "r²SCAN", "starting_structure": "a guess, made by putting other elements into a known structure and scaling its cell"}, "ground_state": {"method": "r²SCAN", "program": "dft", "energy_above_hull_meV_per_atom": 90, "magnetic_order": "ferromagnetic"}, "notes_on_the_results": {"notes": ["The mean ε₁ first rises through zero at 0.49 eV, but with an ε₂ of 37 that is too damped to count as a plasmon. The lowest zero that is sharp, or has little loss, is the plasmon at 20.45 eV.", "Up to 8 eV, the mean ε₂ of the transitions between bands has local peaks of 9.9 at 3.5 eV and 10 at 4.4 eV. It is already over 1 at 0.3 eV, the lowest energy that is looked at, so no onset is given. A clear window, in which it stays under 1 just above the plasmon, is looked for only where the plasmon lies under 5 eV.", "Between 0.5 and 5 eV, a small sphere of it in water absorbs with its most prominent peak at 1.20 eV, where its cross-section for each volume is 23 μm² per μm³ and ε is −1.9 + 5.1i. By 5 eV that cross-section has risen further, to 62. The sphere's plasmon needs ε₁ near −3.5 and a small ε₂."]}, "run_times": {"this_property": ["r²SCAN single point with independent-particle optics (13 atoms, 7×7×7 k-mesh, 158 bands, k·p interpolation between the k-points, spin-polarised): 1.8 min on 4 vCPUs (AMD EPYC)."]}}